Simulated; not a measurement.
{"material": "amorphous Zr₀.₇Nb₀.₃O₁.₃₁N₀.₅₆ on GaN", "family": "amorphous insulators on GaN and silicon carbide", "design": {"channel": "GaN", "host": "Zr", "guest": "Nb", "share": 0.3, "nitrogen": 0.3}, "what": "one cell of amorphous Zr₀.₇Nb₀.₃O₁.₃₁N₀.₅₆", "formula": "Nb11Zr26N21O48", "method": "Quenched from the melt with the learned potential PET-MAD, which also gave the vibrations, and relaxed with its cell in r²SCAN (our DFT code). The gap with vibrations is from one snapshot, so its difference from the gap at rest is noisy. A gap is at Γ. It passes over one filled level for every 20 anions, and up to as many empty ones that are spread over fewer than ten atoms. The optical permittivity is from r²SCAN in VASP.", "check_against_measurements": {"summary": "Barriers for holes were compared with 18 photoemission values from three groups, mostly of simple oxides on GaN. A change of insulator within one group's values was 0.63 eV off, against 1.03 eV for predicting no change, but among the metal oxides alone it was hardly better than predicting no change. Barriers for electrons failed the same check (1.6 eV off, no better than no change), and oxynitrides, the interface's own dipole and the other properties are unchecked.", "properties": {"barrier for holes": {"bar": "missed, with an error in a change of 0.63 eV, where 0.5 was allowed and predicting no change gives 1.03", "least_change_taken_as_resolved": "0.65 eV"}}, "failed": {"barrier for electrons": "an error in a change of 1.63 eV, against a bar of 0.50 and 1.60 for predicting no change"}}, "known_limit": "Against 12 measured cases on GaN and SiC, ten of this method's conduction edges were within about 0.8 eV, as often high as low. MgO's was about 3 eV too low, and that of an oxide of Al and Ti 1.5 eV too high. So a change in the barrier for electrons between insulators was no better than predicting none.", "caveats": ["By our own rule, a cell is partly crystallised if its cations' strongest Bragg peak is over half a perfect crystal's. Glassy ones have 0.15 to 0.4 of it, and some lie between.", "The hybrid's gaps of these glasses can miss those of real films by about 2 eV either way. Silica's is 9.9 eV against a measured 8.9 (Afanas'ev and Stesmans, 2000), and MgO's barriers on GaN are 2.3 eV for holes and 0.1 for electrons, against a measured 1.2 and 2.8 (Supardan and colleagues, 2019)."], "quench_ps": 13.8, "partly_crystallised": false, "density_g_cm3": 5.205, "optical_permittivity_zz": 5.836, "gap_ev": {"r2scan": 2.567, "hse06": 3.341, "dielectric_dependent_pbe0": 3.5, "dielectric_dependent_pbe0_with_vibrations": 3.438}, "cations": {"Nb": {"anions_around": 5.727, "median_bond_angstrom": 2.019}, "Zr": {"anions_around": 6.346, "median_bond_angstrom": 2.152}}, "largest_force_left_ev_angstrom": 0.057, "structure_from_learned_potential": {"lattice_angstrom": [[11.282, 0.0, 0.0], [0.0, 11.282, 0.0], [0.0, 0.0, 11.282]], "sites_fractional": [["Nb", 0.5553, 0.1494, 0.3131], ["O", 0.1391, 0.8107, 0.9913], ["O", 0.7286, 0.9451, 0.9496], ["Nb", 0.8957, 0.9197, 0.9674], ["O", 0.2353, 0.8744, 0.4364], ["O", 0.1161, 0.4391, 0.4597], ["N", 0.8693, 0.16, 0.5902], ["Zr", 0.0023, 0.1005, 0.1737], ["O", 0.6857, 0.0042, 0.6795], ["O", 0.9839, 0.9276, 0.1058], ["O", 0.2621, 0.4435, 0.8454], ["O", 0.1527, 0.0107, 0.2616], ["O", 0.8951, 0.7575, 0.7205], ["N", 0.9886, 0.9673, 0.8349], ["Zr", 0.1136, 0.1164, 0.8586], ["Nb", 0.6269, 0.157, 0.6391], ["Zr", 0.054, 0.5887, 0.5353], ["O", 0.4214, 0.6245, 0.7069], ["Nb", 0.6241, 0.4365, 0.9987], ["Zr", 0.7615, 0.8455, 0.6431], ["N", 0.7466, 0.559, 0.694], ["Nb", 0.3933, 0.0562, 0.7981], ["Zr", 0.6649, 0.1097, 0.0139], ["O", 0.6593, 0.9497, 0.3708], ["O", 0.9042, 0.4545, 0.8745], ["O", 0.5611, 0.5113, 0.5244], ["O", 0.9686, 0.279, 0.1663], ["Zr", 0.2667, 0.7079, 0.3615], ["N", 0.3359, 0.4003, 0.6104], ["O", 0.3011, 0.6291, 0.0636], ["N", 0.5469, 0.5217, 0.1365], ["O", 0.1103, 0.5903, 0.9374], ["Zr", 0.2709, 0.0567, 0.4419], ["Zr", 0.1041, 0.6562, 0.1135], ["N", 0.309, 0.2041, 0.8719], ["Zr", 0.2316, 0.265, 0.0279], ["O", 0.3627, 0.8911, 0.0715], ["N", 0.4699, 0.1784, 0.6951], ["N", 0.0772, 0.3016, 0.9428], ["Zr", 0.5832, 0.5997, 0.7824], ["Nb", 0.3905, 0.5398, 0.5555], ["O", 0.3257, 0.0081, 0.6054], ["Nb", 0.8612, 0.2839, 0.6973], ["Zr", 0.0036, 0.0075, 0.633], ["Zr", 0.7556, 0.6206, 0.1444], ["Zr", 0.2461, 0.4118, 0.3295], ["O", 0.4277, 0.767, 0.5002], ["Zr", 0.0815, 0.4435, 0.8248], ["N", 0.7446, 0.1906, 0.2793], ["N", 0.7876, 0.4343, 0.1356], ["Zr", 0.3968, 0.3337, 0.7704], ["Zr", 0.3118, 0.8278, 0.6314], ["Zr", 0.5616, 0.8619, 0.907], ["O", 0.9296, 0.6529, 0.1544], ["Zr", 0.0476, 0.9023, 0.3851], ["O", 0.4735, 0.6966, 0.922], ["N", 0.667, 0.6411, 0.3226], ["O", 0.0638, 0.723, 0.4198], ["O", 0.9482, 0.2782, 0.3958], ["O", 0.9188, 0.0103, 0.3044], ["N", 0.6698, 0.7397, 0.5352], ["O", 0.0993, 0.1674, 0.6885], ["N", 0.5192, 0.0438, 0.9115], ["N", 0.0881, 0.06, 0.4834], ["N", 0.8868, 0.9192, 0.5211], ["O", 0.6642, 0.7697, 0.7931], ["N", 0.7117, 0.575, 0.9381], ["N", 0.1605, 0.0953, 0.0539], ["O", 0.4399, 0.8819, 0.7617], ["Zr", 0.312, 0.6118, 0.8872], ["N", 0.6913, 0.2821, 0.9719], ["O", 0.9072, 0.7554, 0.9357], ["Zr", 0.0706, 0.7785, 0.8095], ["O", 0.2754, 0.3552, 0.1688], ["O", 0.8845, 0.5685, 0.488], ["O", 0.235, 0.9882, 0.8359], ["O", 0.6947, 0.3067, 0.6927], ["O", 0.4244, 0.7588, 0.2727], ["O", 0.4223, 0.0563, 0.3454], ["O", 0.2305, 0.2415, 0.4173], ["O", 0.4952, 0.3022, 0.3005], ["O", 0.0409, 0.6015, 0.7204], ["O", 0.2409, 0.6455, 0.5422], ["O", 0.7186, 0.4197, 0.387], ["Nb", 0.8401, 0.6095, 0.8171], ["Zr", 0.0755, 0.2578, 0.5163], ["O", 0.1712, 0.7941, 0.2174], ["N", 0.3781, 0.5299, 0.3733], ["O", 0.5679, 0.0931, 0.154], ["N", 0.5082, 0.4496, 0.8678], ["Zr", 0.5493, 0.4741, 0.3163], ["O", 0.626, 0.7672, 0.0828], ["Zr", 0.5715, 0.7974, 0.3878], ["Nb", 0.209, 0.9256, 0.0962], ["Zr", 0.7964, 0.061, 0.4283], ["Nb", 0.8259, 0.3299, 0.2851], ["N", 0.6259, 0.1555, 0.4766], ["O", 0.0042, 0.3781, 0.657], ["O", 0.1704, 0.5684, 0.2601], ["O", 0.8641, 0.1124, 0.0423], ["Nb", 0.7206, 0.5847, 0.4916], ["O", 0.1161, 0.8586, 0.6509], ["O", 0.2436, 0.7357, 0.7846], ["Zr", 0.4672, 0.6896, 0.1146], ["Zr", 0.883, 0.3077, 0.0054], ["O", 0.8927, 0.2084, 0.8362]]}, "structure_after_r2scan": {"lattice_angstrom": [[11.154, 0.275, 0.178], [0.275, 10.905, 0.209], [0.178, 0.209, 11.701]], "sites_fractional": [["Nb", 0.5625, 0.1252, 0.3179], ["O", 0.1563, 0.8017, 0.9977], ["O", 0.7409, 0.9299, 0.9444], ["Nb", 0.9078, 0.9161, 0.9654], ["O", 0.2236, 0.8805, 0.4135], ["O", 0.0988, 0.4316, 0.4554], ["N", 0.8419, 0.2322, 0.5815], ["Zr", 0.9889, 0.0936, 0.1636], ["O", 0.7057, 0.0309, 0.6885], ["O", 0.9795, 0.9132, 0.1069], ["O", 0.2656, 0.4125, 0.8902], ["O", 0.1339, 0.018, 0.2499], ["O", 0.8978, 0.8015, 0.7137], ["N", 0.0091, 0.9634, 0.8406], ["Zr", 0.1371, 0.1024, 0.8446], ["Nb", 0.6404, 0.1881, 0.6359], ["Zr", 0.0404, 0.5817, 0.5431], ["O", 0.462, 0.6324, 0.68], ["Nb", 0.6185, 0.4464, 0.0066], ["Zr", 0.7505, 0.8656, 0.628], ["N", 0.7902, 0.5435, 0.6803], ["Nb", 0.4156, 0.0408, 0.8052], ["Zr", 0.6604, 0.0981, 0.0122], ["O", 0.6606, 0.9806, 0.3734], ["O", 0.9159, 0.4744, 0.8775], ["O", 0.576, 0.5052, 0.4949], ["O", 0.9696, 0.2794, 0.1407], ["Zr", 0.2548, 0.7017, 0.3718], ["N", 0.3494, 0.4064, 0.6434], ["O", 0.3076, 0.6146, 0.0917], ["N", 0.5535, 0.5228, 0.1539], ["O", 0.124, 0.5836, 0.9485], ["Zr", 0.2701, 0.0474, 0.4542], ["Zr", 0.1012, 0.6499, 0.125], ["N", 0.3149, 0.1806, 0.8763], ["Zr", 0.216, 0.2634, 0.0203], ["O", 0.3628, 0.8913, 0.0988], ["N", 0.4848, 0.1689, 0.7072], ["N", 0.0668, 0.2854, 0.9172], ["Zr", 0.606, 0.5475, 0.756], ["Nb", 0.3929, 0.5391, 0.5564], ["O", 0.3397, 0.9928, 0.5986], ["Nb", 0.8419, 0.3506, 0.6938], ["Zr", 0.0054, 0.9775, 0.6446], ["Zr", 0.7466, 0.6214, 0.1662], ["Zr", 0.2421, 0.3954, 0.3293], ["O", 0.4046, 0.7562, 0.4997], ["Zr", 0.0922, 0.4486, 0.8271], ["N", 0.731, 0.221, 0.2741], ["N", 0.7882, 0.4342, 0.1026], ["Zr", 0.4114, 0.3244, 0.7907], ["Zr", 0.3388, 0.8128, 0.6597], ["Zr", 0.5889, 0.8295, 0.9043], ["O", 0.9245, 0.6438, 0.1632], ["Zr", 0.0375, 0.9096, 0.3828], ["O", 0.4579, 0.7136, 0.9472], ["N", 0.6555, 0.6967, 0.3153], ["O", 0.062, 0.7255, 0.4335], ["O", 0.941, 0.2574, 0.3748], ["O", 0.9035, 0.0158, 0.2993], ["N", 0.6492, 0.7597, 0.5285], ["O", 0.0833, 0.1489, 0.6842], ["N", 0.5261, 0.014, 0.9242], ["N", 0.0756, 0.0571, 0.488], ["N", 0.8792, 0.9404, 0.5186], ["O", 0.6881, 0.7448, 0.7737], ["N", 0.7033, 0.5652, 0.9073], ["N", 0.1519, 0.0838, 0.0395], ["O", 0.4763, 0.8691, 0.7563], ["Zr", 0.3273, 0.5895, 0.9249], ["N", 0.667, 0.2801, 0.9771], ["O", 0.9277, 0.7461, 0.929], ["Zr", 0.0956, 0.7685, 0.8253], ["O", 0.2432, 0.3299, 0.1724], ["O", 0.8782, 0.5914, 0.4714], ["O", 0.2588, 0.959, 0.8142], ["O", 0.6467, 0.3586, 0.7049], ["O", 0.4124, 0.7607, 0.2845], ["O", 0.4325, 0.0202, 0.3602], ["O", 0.2258, 0.2351, 0.4353], ["O", 0.4685, 0.2831, 0.3127], ["O", 0.0339, 0.6142, 0.7315], ["O", 0.2307, 0.6206, 0.5467], ["O", 0.7377, 0.4768, 0.3217], ["Nb", 0.8444, 0.6325, 0.8022], ["Zr", 0.0553, 0.2534, 0.5209], ["O", 0.1548, 0.7885, 0.2241], ["N", 0.3727, 0.5139, 0.381], ["O", 0.5761, 0.0869, 0.1622], ["N", 0.4891, 0.4641, 0.8849], ["Zr", 0.5417, 0.4456, 0.3229], ["O", 0.6346, 0.7567, 0.0785], ["Zr", 0.5421, 0.8344, 0.392], ["Nb", 0.2036, 0.9206, 0.1058], ["Zr", 0.8161, 0.1116, 0.4299], ["Nb", 0.8348, 0.3425, 0.2537], ["N", 0.6273, 0.1786, 0.4806], ["O", 0.0139, 0.3914, 0.66], ["O", 0.1632, 0.5598, 0.27], ["O", 0.8578, 0.1074, 0.0271], ["Nb", 0.7119, 0.6169, 0.4574], ["O", 0.1372, 0.8456, 0.661], ["O", 0.2655, 0.6985, 0.7932], ["Zr", 0.4615, 0.7047, 0.1292], ["Zr", 0.8747, 0.3108, 0.9832], ["O", 0.8471, 0.2468, 0.8186]]}, "run_times": ["r²SCAN and HSE06 on the channel's crystal in our DFT code (4 atoms): 11 s on 16 vCPUs (Intel Xeon).", "melt, quench and vibrations of the glass with PET-MAD, 6 runs (106 atoms): 2,060 to 2,138 s each on 4 vCPUs (AMD EPYC).", "r²SCAN relaxation of the glass in our DFT code, 6 runs (106 atoms): 208 to 1,317 s each on 16 vCPUs (AMD EPYC, Intel Xeon).", "levels of the glass in our DFT code, once with HSE06 and twice with dielectric-dependent PBE0, 6 runs (106 atoms): 224 to 548 s each on 16 vCPUs (AMD EPYC, Intel Xeon).", "melt and quench of the insulator on the channel with PET-MAD, 10 runs (282 atoms): 804 to 4,902 s each on 16 vCPUs (AMD EPYC, Intel Xeon).", "r²SCAN relaxation of the stack in our DFT code, 10 runs (372 atoms): 302 to 937 s each on 16 vCPUs (AMD EPYC, Intel Xeon)."]}